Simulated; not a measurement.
{"formula": "VHSe2", "space_group": "R3m", "property": "spin–orbit splittings at the band edges", "method": {"name": "r²SCAN with spin–orbit coupling", "program": "dft", "known_error": "In our tests on 11 semiconductors with no atom heavier than tellurium, r²SCAN's split-off energies were typically 5% under the measured ones (in Carrier and Wei, arXiv:cond-mat/0403409), while its gaps are usually too narrow, and its spin splittings have had only one test against measurement (Sakano et al., arXiv:1205.3005)."}, "notes": ["The bands, and so the gap, were made self-consistent with spin–orbit coupling, with no atom moved.", "Coordinates of k are in the reciprocal axes of the conventional cell."], "caution": "The crystal's structure or ground state is in some doubt; see the notes after the results.", "structure": {"cell": {"a": 3.245, "c": 19.875}, "sites": [["V", "3a", 0, 0, 0], ["H", "3a", 0, 0, 0.3331], ["Se", "3a", 0, 0, 0.5822], ["Se", "3a", 0, 0, 0.751]], "relaxed_in": "r²SCAN+rVV10", "starting_structure": "a calculated one from the Alexandria database"}, "values": {"r²SCAN_gap_without_the_coupling_eV": 0.98, "r²SCAN_gap_with_the_coupling_eV": 0.96, "valence_top_at": "near k = (0.02, 0.03, 1.5)", "conduction_bottom_at": "near k = (0.2, 0.2, 0)", "valence_spin_splitting_meV": 1, "conduction_spin_splitting_meV": 10}, "ground_state": {"method": "r²SCAN+rVV10", "program": "dft", "energy_above_hull_meV_per_atom": 30, "magnetic_order": "none"}, "notes_on_the_results": {"notes": ["Without the coupling, neither edge is a threefold level that lies clear of the other bands, so no split-off energy is given.", "Spins at the valence edge: the band's two branches lie within 1 meV of each other. The edge lies 0.097 Å⁻¹ from the zone-boundary point k = (0, 0, 1.5), where time reversal makes them meet, and 6.4 meV higher than the band there. That is more than the splitting, so the edge has been moved by something else, and no linear coefficient describes it.", "Spins at the conduction edge: the band's two branches lie 10 meV apart. The edge is a valley away from the k-points at which time reversal makes them meet, so it has no linear coefficient.", "The remaining notes are on the crystal's structure and ground state.", "At its size, the gap in r²SCAN+rVV10 is typically 20 to 40% too narrow, by our tests, and can be under half the real one."]}, "run_times": {"this_property": ["r²SCAN single point, 2 runs (4 atoms): 4 s (196 k-points) and 5 s (722 k-points) on 4 vCPUs (AMD EPYC).", "r²SCAN single point with band energies, 4 runs (4 atoms, 432 k-points): from 6 s (bands at 13 k-points) to 8 s (bands at 277 k-points) on 4 vCPUs (AMD EPYC), summing to 26 s.", "r²SCAN+SOC single point with band energies (4 atoms, 338 k-points, with a search for the band edges over many further k-points): 19 s on 4 vCPUs (AMD EPYC).", "Together these used 3.6 vCPU-minutes."]}}